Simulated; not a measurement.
{"title": "Diffusion of In through Ti₂AlC, by Al vacancies", "series": ["Guests in Ti₂AlC, on the Al site", "In in conducting carbides, on a metal's site"], "method": "Plane-wave PAW DFT in our DFT code, in a neutral periodic cell of the ideal crystal, of fixed size, at 0 K, with no zero-point energy or spin–orbit coupling. The learned potential PET-OMat-S 1.0 proposed starting structures, and gives none of the values. r²SCAN relaxed them with quicker settings: a 2×2×2 k-mesh, a smearing of 0.2 eV, coarser grids, larger cores for a host's late metals, and plane waves that fade out around 390 eV. r²SCAN's energies are single points at those structures, on a 6×6×5 mesh (interpolated from a coarser one) with that cutoff at 390 eV and a search for lower electronic and magnetic states, and are extrapolated from a smearing of 0.1 eV to none. PBEsol, RPBE and optB86b-vdW gave single points on the coarse mesh, with spin only where r²SCAN has moments and with those structures stretched to each one's own lattice, and take r²SCAN's correction for the mesh.", "search": "The potential found 9 forms and tried 35 paths between them. r²SCAN then made 5 relaxations, screened the saddles that could matter by single points, and made 3 climbing-image elastic bands, from bent starts. No saddle's vibrations were calculated. The search allows one vacancy, within 6.1 Å of the guest, and at most one host atom on a wrong site, so it leaves out clusters of vacancies. This is diffusion through the perfect lattice, while in a real film grain boundaries are often much faster.", "definitions": "The migration barrier is the highest saddle of the lowest path found on which the guest can travel without end, over the defect's lowest form. The pair has to travel as a whole, so the vacancy must also get round the guest, or leave it and come back. A binding energy is positive where the two attract. The activation energies are the highest saddle over the lone guest on its site, with and without the cost of making the vacancy, and hold at low temperature while few guests are paired. But where a vacancy costs less than the binding energy, most guests on these sites are paired in equilibrium, so the one with equilibrium vacancies counts from the pair, and equals the migration barrier. Clusters aren't allowed for. A guest that prefers another sort of site has to pay that difference too. A removed host atom joins its own pure element (hexagonal close-packed Ti; face-centred cubic Al; diamond), so energies for different sites aren't for one equilibrium. A relaxation volume is by how much the defect would swell the crystal at a fixed shape (which the bulk modulus also assumes), and directions are on the conventional cell's three axes.", "known_errors": "Against measurements, the main method's activation energies with equilibrium vacancies, taken at a pure element's chemical potential or midway between the two and not at these records' narrower limits, were 51% off on average (2.25 eV, and at worst 101% too high, for Mo in MoSi₂) for 10 cases in TiC, ZrC, NbC, NiAl, MoSi₂, TiSi₂, CoSi₂ and TiN, and 9 were too high. That misses our mark for the values. The other functionals erred alike. The cell's size and the search's limits explain a part. The rest, which wasn't tested, is probably that real samples are off stoichiometry, and diffuse by clusters of defects or along boundaries. So diffusion in a real film may be many decades faster. The barrier wasn't checked apart from the other terms. In tests, a final mesh 1.6 times as dense moved 9 barriers by 0.01 eV on average (0.4% of their size, and 0.03 eV at most), and 21 vacancies' formation energies by 0.03 eV on average (1.4% of their size, and 0.13 eV at most). Cells of twice the size moved 14 barriers by 0.09 eV on average (3.0% of their size, and 0.39 eV at most), and 12 vacancies' formation energies by 0.07 eV on average (2.3% of their size, and 0.29 eV at most). VASP in our DFT code's place moved 7 barriers by 0.01 eV on average (0.3% of their size, and 0.02 eV at most), and 4 vacancies' formation energies by 0.01 eV on average (0.3% of their size, and 0.02 eV at most). The search can miss a lower path or form. Of 53 routes that a test searched again, twice as hard and with other potentials, 4 ended with a saddle or a resting form over 0.1 eV lower, and 2 with one that much higher, by up to 23% of the barrier. Binding energies are less sure in proportion. The denser mesh moved 7 of them by 0.03 eV on average (9% of their size, and 0.06 eV at most), and the larger cells moved 10 by 0.04 eV (10%, and 0.14 eV at most).", "host": {"name": "Ti₂AlC", "structure": "layered MAX phase", "space_group": "P6_3/mmc (194)", "r²SCAN lattice constants, Å": [3.055, 3.055, 13.717], "r²SCAN bulk modulus, GPa": 147, "supercell": "128 sites, at least 12.22 Å from their images", "formation energy, eV per atom": {"r²SCAN": -0.83, "PBEsol": -0.77, "RPBE": -0.74, "optB86b-vdW": -0.77}, "r²SCAN mean Bader charges, e": {"Ti": 1.45, "Al": -0.82, "C": -2.07}}, "values": {"migration barrier, eV": {"r²SCAN": 0.87, "PBEsol": 0.85, "RPBE": 0.81, "optB86b-vdW": 0.8}, "vacancy's formation energy, eV": {"against pure Al": {"r²SCAN": 3.05, "PBEsol": 3.01, "RPBE": 2.76, "optB86b-vdW": 3.0}}, "activation energy with equilibrium vacancies, eV": {"against pure Al": {"r²SCAN": 3.81, "PBEsol": 3.76, "RPBE": 3.46, "optB86b-vdW": 3.7}}, "binding energy of the lowest pair, eV": {"r²SCAN": 0.11, "PBEsol": 0.11, "RPBE": 0.11, "optB86b-vdW": 0.1}, "activation energy at a fixed concentration of vacancies, eV": {"r²SCAN": 0.76, "PBEsol": 0.75, "RPBE": 0.7, "optB86b-vdW": 0.7}, "r²SCAN binding energy of a pair 5.29 Å apart, partly with the quicker settings, eV": -0.01, "the path's highest hop that moves the guest": {"in which": "the guest moves 2.94 Å", "its top over the lowest pair, eV": {"r²SCAN": 0.72, "PBEsol": 0.72, "RPBE": 0.68, "optB86b-vdW": 0.68}}, "directions": "That barrier is for travel within the (0 0 1) plane or any equivalent. No way in all three dimensions was established. A vacancy that goes further than 6.1 Å from the guest wasn't tried, and might open more directions at that barrier.", "agreement": "r²SCAN, PBEsol, RPBE and optB86b-vdW put the migration barrier from 0.80 to 0.87 eV, a spread of 8% of r²SCAN's value."}, "rates": {"about": "Each is log₁₀ of a rate in s⁻¹, as ν exp(−E/kT) with that functional's energy. ν is 4 THz, the frequency in a sine-shaped well of the limiting hop's r²SCAN height, length and mass. That leaves out the entropy and the number of equivalent hops, which can add two or more decades, and an error of 0.1 eV is 0.75 decades at 400 °C.", "one pair's passages over the highest saddle": {"100 °C": {"r²SCAN": 0.8, "PBEsol": 1.1, "RPBE": 1.7, "optB86b-vdW": 1.8}, "400 °C": {"r²SCAN": 6.1, "PBEsol": 6.2, "RPBE": 6.6, "optB86b-vdW": 6.6}, "800 °C": {"r²SCAN": 8.5, "PBEsol": 8.6, "RPBE": 8.8, "optB86b-vdW": 8.8}}}, "the lowest form, in r²SCAN": {"form": "The guest is on a site of Al, 0.06 Å from its centre. Empty site: Al (3.0 Å from the guest).", "guest's nearest atoms' distances, Å": {"Ti": [2.87, 2.88, 2.91, 2.91, 2.94, 2.94], "Al": [3.09, 3.12, 3.14, 3.14, 3.16]}, "guest's Bader charge, e": -1.13, "guest's Bader volume, Å³": 28.7, "guest's moment, μB": 0.0, "relaxation volume, Å³": 4.5, "atoms around the guest (x y z from it, Å)": "Ti 1.52 -0.79 -2.31; Ti 1.52 -0.79 2.31; Ti -1.57 -0.84 2.29; Ti -1.58 -0.84 -2.29; Ti -0.03 1.84 2.30; Ti -0.03 1.84 -2.30; Al 3.09 0.07 0.00; Al -1.62 -2.66 0.00; Al -3.13 0.06 0.00; Al 1.52 2.75 0.00; Al -1.58 2.73 0.00"}, "the highest saddle, in r²SCAN": {"on a hop in which": "an atom of Al moves 3.07 Å", "that atom's nearest atoms' distances, Å": {"Al": [2.58, 2.94], "Ti": [2.68, 2.69, 3.05, 3.06, 3.06, 3.06]}, "guest's nearest atoms' distances, Å": {"Ti": [2.89, 2.89, 2.91, 2.91, 2.93, 2.93], "Al": [3.06, 3.11, 3.12, 3.12, 3.13]}, "guest's moment, μB": 0.0, "relaxation volume, Å³": 6.5, "atoms around the guest (x y z from it, Å)": "Ti 1.53 -0.86 2.30; Ti 1.54 -0.86 -2.30; Ti -1.56 -0.87 2.31; Ti -1.56 -0.87 -2.31; Ti 0.00 1.80 2.31; Ti 0.00 1.80 -2.31; Al -1.52 2.65 0.00; Al 1.53 2.71 0.00; Al -3.12 0.02 0.00; Al 3.12 0.06 0.00; Al -1.52 -2.73 0.00"}, "path": {"about": "Energies here are r²SCAN's with the quicker settings, over form A, which is the lowest with the final ones. These hops can be repeated without end, and each round advances the guest by 2.65 Å along [1 -1 0] on average.", "forms": {"A": {"energy, eV": 0.0, "form": "The guest is on a site of Al, 0.06 Å from its centre. Empty site: Al (3.0 Å from the guest)."}, "B": {"energy, eV": 0.12, "form": "The guest is on a site of Al, 0.01 Å from its centre. Empty site: Al (5.3 Å from the guest)."}}, "hops": [{"from": "A", "to": "B", "in which": "an atom of Al moves 3.07 Å", "top, eV": 0.84}, {"from": "B", "to": "A", "in which": "an atom of Al moves 3.07 Å", "top, eV": 0.84}, {"from": "A", "to": "A", "in which": "an atom of Al moves 3.16 Å", "top, eV": 0.79}, {"from": "A", "to": "A", "in which": "the guest moves 2.94 Å", "top, eV": 0.7}]}, "run_times": ["r²SCAN relaxation of the perfect supercell, in our DFT code (128 atoms): 74 s on 16 vCPUs (AMD EPYC).", "r²SCAN single points at the full cutoff, on the fine mesh with a search for lower electronic states, and on the coarse mesh, in our DFT code, 2 runs (127 to 128 atoms): 352 to 357 s each on 32 vCPUs (AMD EPYC).", "single points in PBEsol, RPBE, optB86b-vdW, in our DFT code, 2 runs (127 to 128 atoms): 167 to 175 s each on 8 vCPUs (AMD EPYC).", "relaxations of a reference crystal or molecule in each functional, in our DFT code, 10 runs (1 to 8 atoms): 4 to 49 s each on 8 vCPUs (AMD EPYC, Intel Xeon).", "a search for forms and paths with the learned potential PET-OMat-S 1.0, which only proposes structures (127 atoms): 427 s on 8 vCPUs (AMD EPYC).", "a stretch of the search for the lowest path, which is many r²SCAN relaxations and elastic bands, in our DFT code (127 atoms): 59 s on one H100.", "r²SCAN single points at the full cutoff, on the fine mesh with a search for lower electronic states, and on the coarse mesh, in our DFT code, 5 runs (127 to 128 atoms): 31 to 118 s each on one H100.", "single points in PBEsol, RPBE, optB86b-vdW, in our DFT code, 2 runs (127 to 128 atoms): 24 to 25 s each on one H100.", "a search for single sites' forms with the learned potential PET-OMat-S 1.0, which only proposes structures, 2 runs (127 to 128 atoms): 87 to 171 s each on 4 vCPUs (AMD EPYC, Intel Xeon).", "r²SCAN relaxations of one site, in our DFT code, 2 runs (127 to 128 atoms): 98 to 122 s each on 8 vCPUs (AMD EPYC, Intel Xeon 6975P-C)."]}